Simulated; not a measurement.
{"formula": "Cs2NaHgCl5", "space_group": "Cmc2_1", "property": "relaxed structure and formation energy", "method": {"name": "r²SCAN+rVV10", "program": "dft"}, "notes": ["A learned potential took the relaxation's first steps, and DFT finished it. No distortion of lower symmetry was looked for, except any that an order of spins or orbitals brings, so the crystal may be unstable against one.", "The values with spin–orbit coupling rest on a further run, with no atom moved. All the others leave it out.", "The hull is built from a list of measured and predicted phases of these elements, in the same method. Most of those were relaxed by a learned potential and then loosely by DFT, which in a few left the potential's cell as it was.", "A label such as Cs1 counts that element's sites, in the structure's order.", "The formation energy is relative to bcc Cs, bcc Na, solid Hg and Cl₂ molecules.", "Our list of phases has no other structure of this formula, so none was compared.", "The gap of a halide in r²SCAN+rVV10 is typically 25 to 35% too narrow, by our tests."], "values": {"formation_energy_eV_per_atom": -1.774, "energy_above_hull_meV_per_atom": 61, "cohesive_energy_eV_per_atom": 2.88, "band_gap_eV": 2.95, "gap_is_direct": false, "least_direct_gap_eV": 3.03, "density_g_per_cm3": 3.83, "volume_Å3_per_atom": 32.11, "magnetic_order": "none", "formation_energy_with_spin_orbit_eV_per_atom": -1.77, "band_gap_with_spin_orbit_eV": 2.92, "least_direct_gap_with_spin_orbit_eV": 3.0, "dimensions_of_bonding": 3, "is_polar": true, "nearest_neighbours_Å": {"Hg–Cl": 2.48, "Na–Cl": 2.58, "Cs–Cl": 3.37}, "neighbours": {"Cs1": "8 Cl (7 at 3.37 to 3.67 and 1 at 4.12 Å) [1 more Cl at 4.90 Å]", "Cs2": "8 Cl at 3.37 to 3.64 Å", "Na": "4 Cl (1 at 2.58, 2 at 2.62 and 1 at 2.69 Å) [NaCl₄, with angles of 93, 96, 116 and 121°]", "Hg": "6 Cl at 2.48 to 2.94 Å [HgCl₆ octahedron, uneven bonds, angles 78 to 105°]", "Cl1": "1 Hg at 2.56 Å, 2 Na at 2.62 Å and 2 Cs at 3.64 and 4.12 Å", "Cl2": "2 Hg at 2.80 Å (105° apart) and 3 Cs (1 at 3.37 and 2 at 3.44 Å)", "Cl3": "1 Na at 2.69 Å, 2 Hg at 2.94 Å and 3 Cs (1 at 3.47 and 2 at 3.67 Å)", "Cl4": "1 Hg at 2.48 Å and 4 Cs (2 at 3.52 and 2 at 3.59 Å)", "Cl5": "1 Na at 2.58 Å and 4 Cs (2 at 3.37 and 2 at 3.38 Å)"}, "shortest_distances_of_other_pairs_Å": {"Na–Hg": 3.76}, "lowest_mixture_of_other_formulas": [{"formula": "Cs2HgCl4", "space_group": "I4/mmm", "share_of_atoms": 0.778, "formation_energy_eV_per_atom": -1.745, "structure_is_by_analogy": true}, {"formula": "NaCl", "space_group": "Fm-3m", "share_of_atoms": 0.222, "formation_energy_eV_per_atom": -2.147, "structure_is_from": "the Materials Project"}], "energy_above_that_mixture_meV_per_atom": 61}, "structure": {"cell": {"a": 4.44, "b": 19.038, "c": 13.675}, "sites": [["Cs", "4a", 0, 0.1124, 0], ["Cs", "4a", 0, 0.1375, 0.3924], ["Na", "4a", 0, 0.4426, 0.2437], ["Hg", "4a", 0, 0.2097, 0.6768], ["Cl", "4a", 0, 0.0773, 0.6453], ["Cl", "4a", 0, 0.2853, 0.0518], ["Cl", "4a", 0, 0.3109, 0.3152], ["Cl", "4a", 0, 0.3395, 0.6949], ["Cl", "4a", 0, 0.4949, 0.9108]], "relaxed_in": "r²SCAN+rVV10", "before_relaxation": {"source": "a calculated one from the Alexandria database", "space_group": "Cmc2_1", "cell": {"a": 4.552, "b": 19.618, "c": 14.258}, "sites": [["Cs", "4a", 0, 0.116, 0], ["Cs", "4a", 0, 0.1328, 0.4001], ["Na", "4a", 0, 0.4328, 0.2545], ["Hg", "4a", 0, 0.2136, 0.68], ["Cl", "4a", 0, 0.0847, 0.6581], ["Cl", "4a", 0, 0.2853, 0.0569], ["Cl", "4a", 0, 0.304, 0.319], ["Cl", "4a", 0, 0.3394, 0.6979], ["Cl", "4a", 0, 0.4995, 0.9114]]}}, "notes_on_the_results": {"notes": ["Through its 4 Cl, Na shares edges with 2 Hg, and corners with 2 Na (Na–Cl–Na 116°). Through its 6 Cl, Hg shares edges with 2 Na and 2 Hg. That count leaves out Cs.", "No moments survive from a start with parallel spins.", "The band gap is indirect, from the zone-boundary point k = (0.5, 0.5, 0.5) to Γ. The least direct gap lies at Γ. Here k is in the reciprocal axes of the conventional cell."], "on_the_method": {"known_error": "On compounds with a large volume per atom in our tests, it missed measured formation enthalpies by 0.06 eV per atom and volumes by 1.7% on average. Its competing phases and elements may have used any of our builds. Put on one zero, their energies agreed within 0.13 meV per atom in nine of ten, but about one magnetic run in fifty ended in another state."}}, "run_times": {"relaxation_and_ground_state": ["The learned potential PET-MAD, first guess at the structure, which DFT may not use (18 atoms): 14 s on 4 vCPUs (AMD EPYC).", "r²SCAN+rVV10 single point, 2 runs (18 atoms): 7 s (10 k-points) and 24 s (20 k-points, spin-polarised) on 4 vCPUs (AMD EPYC).", "r²SCAN+rVV10 single point (18 atoms, 80 k-points): 19 s on 16 vCPUs (Intel Xeon).", "r²SCAN+rVV10 relaxation (18 atoms, 20 k-points, 7 steps): 14 s on 16 vCPUs (AMD EPYC).", "r²SCAN+rVV10 single point with band energies, 2 runs (18 atoms, 20 k-points): 18 s (bands at 54 k-points) and 19 s (bands at 26 k-points) on 16 vCPUs (Intel Xeon).", "r²SCAN+rVV10+SOC single point with band energies (18 atoms, 10 k-points, bands at 11 k-points): 35 s on 16 vCPUs (Intel Xeon).", "Together these used 31 vCPU-minutes."]}}